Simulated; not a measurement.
{"formula": "Cs2NaMnBr6", "space_group": "P-3m1", "property": "magnetic ground state among collinear orders", "method": {"name": "r²SCAN+U+rVV10 (U = 1.7 eV on Mn)", "program": "dft", "known_error": "On oxides and halides with a U in our tests, it told rightly whether a magnet has a net moment or is an antiferromagnet in 158 of 184, missed measured ordered moments by 0.3 μB on average, and gave an order to 10 of 11 that really have none. Its competing phases and elements may have used any of our builds. Put on one zero, their energies agreed within 0.13 meV per atom in nine of ten, but about one magnetic run in fifty ended in another state."}, "notes": ["The moments are spins alone, and a site's is that within a sphere whose radius is about 0.4 of its atom's shortest bond.", "The polarisation is averaged over about 0.1 eV."], "caution": "Some of these results are doubtful; see the notes after them.", "values": {"magnetic_order": "ferromagnetic", "kind_of_order_is_decided_in_this_method": false, "net_moment_μB_per_formula_unit": 4.0, "magnetisation_T": 0.14, "site_moments_μB": {"Mn": 4.2, "Br": -0.06}, "spin_polarisation_at_fermi_level_percent": 100, "whole_band_gap_of_the_insulating_spin_eV": 3.83, "list_of_orders": [{"order": "spins opposed in all of the Mn–Mn pairs at 6.71 Å and none at 7.46 Å", "energy_meV_per_magnetic_atom": -0.1}, {"order": "spins opposed in half of the Mn–Mn pairs at 6.71 Å and none at 7.46 Å", "energy_meV_per_magnetic_atom": 0.0}, {"order": "parallel spins", "energy_meV_per_magnetic_atom": 0}, {"order": "spins opposed in all of the Mn–Mn pairs at 6.71 Å and 1/3 at 7.46 Å", "energy_meV_per_magnetic_atom": 31}]}, "structure": {"cell": {"a": 7.461, "c": 6.706}, "sites": [["Cs", "2d", "1/3", "2/3", 0.2545], ["Na", "1a", 0, 0, 0], ["Mn", "1b", 0, 0, 0.5], ["Br", "6i", 0.166, 0.834, 0.7208]], "relaxed_in": "r²SCAN+U+rVV10 (U = 1.7 eV on Mn)", "starting_structure": "a calculated one from the Alexandria database"}, "ground_state": {"method": "r²SCAN+U+rVV10", "program": "dft", "energy_above_hull_meV_per_atom": 29}, "notes_on_the_results": {"notes": ["By their coarse meshes of k-points, the list's energies can be several meV off.", "The magnetic order is undecided, since the lowest states are too close to rank with confidence. One of them has opposed spins and no net moment, and the values are for another.", "No state is clearly lower than this one, of those found from eight collinear starts. The list's distances and energies, per Mn, are from rougher runs with fewer k-points, on the structure relaxed from parallel spins. With the full k-points, and relaxed only where that promised a gain, the best other state lies 0.1 meV per Mn lower. That is so slight that parallel spins are shown by convention. The list leaves out further states, from +74 up.", "The Mn ions lie on a symmetry axis and, by a rough count from the net moment, may have their d level partly filled. Uniform strains that split it led to no clearly lower state, but no run started from a Jahn–Teller distortion that alternates from ion to ion. So r²SCAN+U+rVV10 could have missed a gap that needs such a distortion, or an order of the orbitals or charges.", "The electrons with a U may settle in several states, and this is the lowest that a search found in this cell.", "It is a half-metal, with its gap in the minority spin.", "The crystal comes out as a metal with its U, which suits insulators: a U favours moments, and an order of charges or orbitals that would open a gap can be missed."]}}